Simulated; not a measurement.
{"material": "amorphous Ga₂Zr₂O₇ on GaN", "family": "amorphous insulators on GaN and silicon carbide", "design": {"channel": "GaN", "host": "Zr", "guest": "Ga", "share": 0.5, "nitrogen": 0}, "what": "one periodic stack of amorphous Ga₂Zr₂O₇ and GaN(0001), with two interfaces", "formula": "Ga140Zr20H18N120O79", "method": "Quenched from the melt with the learned potential PET-MAD, and partly relaxed in r²SCAN with the channel's inner planes held. The barriers use this stack's line-up, HSE06 edges for the channel, and dielectric-dependent PBE0 edges for the vibrating glass. The channel is two mirrored halves, whose backs are capped with hydrogen and face each other across a gap.", "check_against_measurements": {"summary": "Barriers for holes were compared with 18 photoemission values from three groups, mostly of simple oxides on GaN. A change of insulator within one group's values was 0.63 eV off, against 1.03 eV for predicting no change, but among the metal oxides alone it was hardly better than predicting no change. Barriers for electrons failed the same check (1.6 eV off, no better than no change), and oxynitrides, the interface's own dipole and the other properties are unchecked.", "properties": {"barrier for holes": {"bar": "missed, with an error in a change of 0.63 eV, where 0.5 was allowed and predicting no change gives 1.03", "least_change_taken_as_resolved": "0.65 eV"}}, "failed": {"barrier for electrons": "an error in a change of 1.63 eV, against a bar of 0.50 and 1.60 for predicting no change"}}, "known_limit": "Against 12 measured cases on GaN and SiC, ten of this method's conduction edges were within about 0.8 eV, as often high as low. MgO's was about 3 eV too low, and that of an oxide of Al and Ti 1.5 eV too high. So a change in the barrier for electrons between insulators was no better than predicting none.", "caveats": ["By our own rule, a cell is partly crystallised if its cations' strongest Bragg peak is over half a perfect crystal's. Glassy ones have 0.15 to 0.4 of it, and some lie between.", "The hybrid's gaps of these glasses can miss those of real films by about 2 eV either way. Silica's is 9.9 eV against a measured 8.9 (Afanas'ev and Stesmans, 2000), and MgO's barriers on GaN are 2.3 eV for holes and 0.1 for electrons, against a measured 1.2 and 2.8 (Supardan and colleagues, 2019)."], "against_photoemission": "This very pair wasn't compared. In the check's Ga₂O₃ on GaN, the insulator's conduction edge over the channel's valence edge is 0.38 eV below one group's measured value, and the barrier for holes is within 0.1 eV of one group's measured value. In the check's ZrO₂ on GaN, the insulator's conduction edge over the channel's valence edge is 0.32 eV below one group's measured value, and the barrier for holes is 0.75 eV above one group's measured value. This design may miss by another amount.", "quench_ps": 13.8, "partly_crystallised": false, "strongest_bragg_peak_of_the_cations": 0.19, "barriers_ev": {"electrons": 1.33, "holes": 1.169}, "r2scan_gap_at_one_k_point_ev": 2.392, "largest_force_left_ev_angstrom": 0.076, "structure_from_learned_potential": {"lattice_angstrom": [[9.567, 5.524, 0.0], [-9.567, 5.524, 0.0], [0.0, 0.0, 44.788]], "sites_fractional": [["Ga", 0.0011, 0.4992, 0.6283], ["Ga", 0.1629, 0.8358, 0.6256], ["Ga", 0.9942, 0.9977, 0.628], ["Ga", 0.1717, 0.3376, 0.6279], ["Ga", 0.3361, 0.6705, 0.6255], ["Ga", 0.3335, 0.1713, 0.6273], ["Ga", 0.501, 0.5014, 0.6265], ["Ga", 0.6681, 0.8374, 0.6257], ["Ga", 0.4972, 0.0014, 0.6259], ["Ga", 0.6702, 0.3342, 0.6259], ["Ga", 0.8362, 0.6688, 0.6234], ["Ga", 0.8342, 0.168, 0.6258], ["N", 0.1656, 0.6677, 0.6133], ["N", 0.3317, 0.0037, 0.6122], ["N", 0.1636, 0.1666, 0.6139], ["N", 0.336, 0.5034, 0.6119], ["N", 0.4998, 0.8363, 0.6115], ["N", 0.502, 0.334, 0.6122], ["N", 0.6665, 0.6688, 0.6121], ["N", 0.8342, 0.0026, 0.6115], ["N", 0.6656, 0.166, 0.6122], ["N", 0.8376, 0.5002, 0.6116], ["N", 0.9995, 0.8377, 0.6108], ["N", 0.004, 0.3355, 0.6127], ["Ga", 0.1659, 0.6663, 0.569], ["Ga", 0.3332, 0.0009, 0.5686], ["Ga", 0.1658, 0.1664, 0.5694], ["Ga", 0.3336, 0.5001, 0.5685], ["Ga", 0.5, 0.8338, 0.5682], ["Ga", 0.5002, 0.3332, 0.5687], ["Ga", 0.666, 0.6668, 0.5684], ["Ga", 0.8339, 0.0004, 0.5684], ["Ga", 0.6665, 0.1664, 0.5685], ["Ga", 0.8344, 0.4996, 0.5682], ["Ga", 0.0002, 0.8347, 0.5679], ["Ga", 0.0011, 0.334, 0.569], ["N", 0.0, 0.5, 0.5542], ["N", 0.1667, 0.8333, 0.5542], ["N", 0.0, 0.0, 0.5542], ["N", 0.1667, 0.3333, 0.5542], ["N", 0.3333, 0.6667, 0.5542], ["N", 0.3333, 0.1667, 0.5542], ["N", 0.5, 0.5, 0.5542], ["N", 0.6667, 0.8333, 0.5542], ["N", 0.5, 0.0, 0.5542], ["N", 0.6667, 0.3333, 0.5542], ["N", 0.8333, 0.6667, 0.5542], ["N", 0.8333, 0.1667, 0.5542], ["Ga", 0.0, 0.5, 0.5105], ["Ga", 0.1667, 0.8333, 0.5105], ["Ga", 0.0, 0.0, 0.5105], ["Ga", 0.1667, 0.3333, 0.5105], ["Ga", 0.3333, 0.6667, 0.5105], ["Ga", 0.3333, 0.1667, 0.5105], ["Ga", 0.5, 0.5, 0.5105], ["Ga", 0.6667, 0.8333, 0.5105], ["Ga", 0.5, 0.0, 0.5105], ["Ga", 0.6667, 0.3333, 0.5105], ["Ga", 0.8333, 0.6667, 0.5105], ["Ga", 0.8333, 0.1667, 0.5105], ["N", 0.1667, 0.6667, 0.4962], ["N", 0.3333, 1.0, 0.4962], ["N", 0.1667, 0.1667, 0.4962], ["N", 0.3333, 0.5, 0.4962], ["N", 0.5, 0.8333, 0.4962], ["N", 0.5, 0.3333, 0.4962], ["N", 0.6667, 0.6667, 0.4962], ["N", 0.8333, 1.0, 0.4962], ["N", 0.6667, 0.1667, 0.4962], ["N", 0.8333, 0.5, 0.4962], ["N", 0.0, 0.8333, 0.4962], ["N", 1.0, 0.3333, 0.4962], ["Ga", 0.1667, 0.6667, 0.4525], ["Ga", 0.3333, 1.0, 0.4525], ["Ga", 0.1667, 0.1667, 0.4525], ["Ga", 0.3333, 0.5, 0.4525], ["Ga", 0.5, 0.8333, 0.4525], ["Ga", 0.5, 0.3333, 0.4525], ["Ga", 0.6667, 0.6667, 0.4525], ["Ga", 0.8333, 1.0, 0.4525], ["Ga", 0.6667, 0.1667, 0.4525], ["Ga", 0.8333, 0.5, 0.4525], ["Ga", 0.0, 0.8333, 0.4525], ["Ga", 1.0, 0.3333, 0.4525], ["N", 0.0, 0.5, 0.4382], ["N", 0.1667, 0.8333, 0.4382], ["N", 0.0, 0.0, 0.4382], ["N", 0.1667, 0.3333, 0.4382], ["N", 0.3333, 0.6667, 0.4382], ["N", 0.3333, 0.1667, 0.4382], ["N", 0.5, 0.5, 0.4382], ["N", 0.6667, 0.8333, 0.4382], ["N", 0.5, 0.0, 0.4382], ["N", 0.6667, 0.3333, 0.4382], ["N", 0.8333, 0.6667, 0.4382], ["N", 0.8333, 0.1667, 0.4382], ["Ga", 0.0, 0.5, 0.3945], ["Ga", 0.1667, 0.8333, 0.3945], ["Ga", 0.0, 0.0, 0.3945], ["Ga", 0.1667, 0.3333, 0.3945], ["Ga", 0.3333, 0.6667, 0.3945], ["Ga", 0.3333, 0.1667, 0.3945], ["Ga", 0.5, 0.5, 0.3945], ["Ga", 0.6667, 0.8333, 0.3945], ["Ga", 0.5, 0.0, 0.3945], ["Ga", 0.6667, 0.3333, 0.3945], ["Ga", 0.8333, 0.6667, 0.3945], ["Ga", 0.8333, 0.1667, 0.3945], ["N", 0.1667, 0.6667, 0.3802], ["N", 0.3333, 1.0, 0.3802], ["N", 0.1667, 0.1667, 0.3802], ["N", 0.3333, 0.5, 0.3802], ["N", 0.5, 0.8333, 0.3802], ["N", 0.5, 0.3333, 0.3802], ["N", 0.6667, 0.6667, 0.3802], ["N", 0.8333, 1.0, 0.3802], ["N", 0.6667, 0.1667, 0.3802], ["N", 0.8333, 0.5, 0.3802], ["N", 0.0, 0.8333, 0.3802], ["N", 1.0, 0.3333, 0.3802], ["H", 0.3333, 1.0, 0.3574], ["H", 0.1667, 0.1667, 0.3574], ["H", 0.3333, 0.5, 0.3574], ["H", 0.5, 0.8333, 0.3574], ["H", 0.6667, 0.6667, 0.3574], ["H", 0.6667, 0.1667, 0.3574], ["H", 0.8333, 0.5, 0.3574], ["H", 0.0, 0.8333, 0.3574], ["H", 1.0, 0.3333, 0.3574], ["Ga", 0.0015, 0.5031, 0.9991], ["Ga", 0.1689, 0.8363, 0.0002], ["Ga", 0.0009, 0.0034, 0.9995], ["Ga", 0.1645, 0.3314, 0.9996], ["Ga", 0.3352, 0.665, 0.0012], ["Ga", 0.3357, 0.169, 0.0004], ["Ga", 0.5013, 0.497, 0.9992], ["Ga", 0.6666, 0.8349, 0.0004], ["Ga", 0.4984, 0.0009, 0.0011], ["Ga", 0.6667, 0.3346, 0.9998], ["Ga", 0.8357, 0.6698, 0.9989], ["Ga", 0.8338, 0.169, 0.0005], ["N", 0.169, 0.6678, 0.0138], ["N", 0.3335, 0.002, 0.0151], ["N", 0.1677, 0.1675, 0.0139], ["N", 0.3337, 0.4967, 0.0139], ["N", 0.5004, 0.8342, 0.0146], ["N", 0.5021, 0.3345, 0.0147], ["N", 0.6656, 0.6662, 0.0132], ["N", 0.8328, 0.0012, 0.0144], ["N", 0.6651, 0.1675, 0.0143], ["N", 0.8337, 0.5023, 0.0138], ["N", 0.0014, 0.8366, 0.0141], ["N", 0.0025, 0.3371, 0.0144], ["Ga", 0.1667, 0.6667, 0.0577], ["Ga", 0.3332, 0.0002, 0.0582], ["Ga", 0.1667, 0.1667, 0.0577], ["Ga", 0.3335, 0.499, 0.0577], ["Ga", 0.5003, 0.8336, 0.0582], ["Ga", 0.5005, 0.3336, 0.058], ["Ga", 0.6666, 0.6663, 0.0574], ["Ga", 0.8335, 0.0003, 0.0579], ["Ga", 0.6665, 0.167, 0.0579], ["Ga", 0.8335, 0.5005, 0.0575], ["Ga", 0.0002, 0.8339, 0.0576], ["Ga", 0.0008, 0.3343, 0.0578], ["N", 0.0, 0.5, 0.0723], ["N", 0.1667, 0.8333, 0.0723], ["N", 0.0, 0.0, 0.0723], ["N", 0.1667, 0.3333, 0.0723], ["N", 0.3333, 0.6667, 0.0723], ["N", 0.3333, 0.1667, 0.0723], ["N", 0.5, 0.5, 0.0723], ["N", 0.6667, 0.8333, 0.0723], ["N", 0.5, 0.0, 0.0723], ["N", 0.6667, 0.3333, 0.0723], ["N", 0.8333, 0.6667, 0.0723], ["N", 0.8333, 0.1667, 0.0723], ["Ga", 0.0, 0.5, 0.116], ["Ga", 0.1667, 0.8333, 0.116], ["Ga", 0.0, 0.0, 0.116], ["Ga", 0.1667, 0.3333, 0.116], ["Ga", 0.3333, 0.6667, 0.116], ["Ga", 0.3333, 0.1667, 0.116], ["Ga", 0.5, 0.5, 0.116], ["Ga", 0.6667, 0.8333, 0.116], ["Ga", 0.5, 0.0, 0.116], ["Ga", 0.6667, 0.3333, 0.116], ["Ga", 0.8333, 0.6667, 0.116], ["Ga", 0.8333, 0.1667, 0.116], ["N", 0.1667, 0.6667, 0.1303], ["N", 0.3333, 1.0, 0.1303], ["N", 0.1667, 0.1667, 0.1303], ["N", 0.3333, 0.5, 0.1303], ["N", 0.5, 0.8333, 0.1303], ["N", 0.5, 0.3333, 0.1303], ["N", 0.6667, 0.6667, 0.1303], ["N", 0.8333, 1.0, 0.1303], ["N", 0.6667, 0.1667, 0.1303], ["N", 0.8333, 0.5, 0.1303], ["N", 0.0, 0.8333, 0.1303], ["N", 1.0, 0.3333, 0.1303], ["Ga", 0.1667, 0.6667, 0.174], ["Ga", 0.3333, 1.0, 0.174], ["Ga", 0.1667, 0.1667, 0.174], ["Ga", 0.3333, 0.5, 0.174], ["Ga", 0.5, 0.8333, 0.174], ["Ga", 0.5, 0.3333, 0.174], ["Ga", 0.6667, 0.6667, 0.174], ["Ga", 0.8333, 1.0, 0.174], ["Ga", 0.6667, 0.1667, 0.174], ["Ga", 0.8333, 0.5, 0.174], ["Ga", 0.0, 0.8333, 0.174], ["Ga", 1.0, 0.3333, 0.174], ["N", 0.0, 0.5, 0.1883], ["N", 0.1667, 0.8333, 0.1883], ["N", 0.0, 0.0, 0.1883], ["N", 0.1667, 0.3333, 0.1883], ["N", 0.3333, 0.6667, 0.1883], ["N", 0.3333, 0.1667, 0.1883], ["N", 0.5, 0.5, 0.1883], ["N", 0.6667, 0.8333, 0.1883], ["N", 0.5, 0.0, 0.1883], ["N", 0.6667, 0.3333, 0.1883], ["N", 0.8333, 0.6667, 0.1883], ["N", 0.8333, 0.1667, 0.1883], ["Ga", 0.0, 0.5, 0.232], ["Ga", 0.1667, 0.8333, 0.232], ["Ga", 0.0, 0.0, 0.232], ["Ga", 0.1667, 0.3333, 0.232], ["Ga", 0.3333, 0.6667, 0.232], ["Ga", 0.3333, 0.1667, 0.232], ["Ga", 0.5, 0.5, 0.232], ["Ga", 0.6667, 0.8333, 0.232], ["Ga", 0.5, 0.0, 0.232], ["Ga", 0.6667, 0.3333, 0.232], ["Ga", 0.8333, 0.6667, 0.232], ["Ga", 0.8333, 0.1667, 0.232], ["N", 0.1667, 0.6667, 0.2462], ["N", 0.3333, 1.0, 0.2462], ["N", 0.1667, 0.1667, 0.2462], ["N", 0.3333, 0.5, 0.2462], ["N", 0.5, 0.8333, 0.2462], ["N", 0.5, 0.3333, 0.2462], ["N", 0.6667, 0.6667, 0.2462], ["N", 0.8333, 1.0, 0.2462], ["N", 0.6667, 0.1667, 0.2462], ["N", 0.8333, 0.5, 0.2462], ["N", 0.0, 0.8333, 0.2462], ["N", 1.0, 0.3333, 0.2462], ["H", 0.3333, 1.0, 0.269], ["H", 0.1667, 0.1667, 0.269], ["H", 0.3333, 0.5, 0.269], ["H", 0.5, 0.8333, 0.269], ["H", 0.6667, 0.6667, 0.269], ["H", 0.6667, 0.1667, 0.269], ["H", 0.8333, 0.5, 0.269], ["H", 0.0, 0.8333, 0.269], ["H", 1.0, 0.3333, 0.269], ["O", 0.6679, 0.2029, 0.8456], ["Ga", 0.8436, 0.3369, 0.6904], ["O", 0.5526, 0.7464, 0.7746], ["Ga", 0.1471, 0.4713, 0.8948], ["O", 0.0969, 0.1178, 0.7922], ["O", 0.8094, 0.6938, 0.7168], ["O", 0.3188, 0.4799, 0.9019], ["O", 0.0797, 0.7172, 0.8783], ["O", 0.3248, 0.8097, 0.777], ["O", 0.8908, 0.0279, 0.9057], ["O", 0.3422, 0.6792, 0.6677], ["O", 0.8041, 0.5386, 0.8478], ["O", 0.6862, 0.4385, 0.7767], ["O", 0.1861, 0.161, 0.9047], ["Zr", 0.3074, 0.8036, 0.8811], ["O", 0.1831, 0.8482, 0.9594], ["O", 0.4707, 0.1684, 0.7998], ["Zr", 0.6999, 0.3587, 0.8183], ["O", 0.5173, 0.3973, 0.7186], ["Ga", 0.8564, 0.1524, 0.8836], ["O", 0.9833, 0.0241, 0.9587], ["O", 0.2593, 0.5049, 0.79], ["O", 0.5259, 0.9358, 0.8071], ["O", 0.3596, 0.1724, 0.9595], ["O", 0.8579, 0.5264, 0.9104], ["Zr", 0.4285, 0.4632, 0.8643], ["Ga", 0.8436, 0.2085, 0.7597], ["O", 0.9296, 0.2011, 0.843], ["O", 0.251, 0.3412, 0.8398], ["Zr", 0.5096, 0.2648, 0.7534], ["O", 0.66, 0.8636, 0.6659], ["O", 0.3484, 0.8745, 0.7217], ["Ga", 0.9694, 0.8226, 0.6883], ["O", 0.3714, 0.6565, 0.9603], ["O", 0.7497, 0.0152, 0.7717], ["O", 0.9518, 0.0309, 0.7285], ["Zr", 0.0726, 0.3608, 0.819], ["O", 0.483, 0.465, 0.9569], ["O", 0.4196, 0.9914, 0.8584], ["Ga", 0.499, 0.8321, 0.9435], ["O", 0.8023, 0.9063, 0.8198], ["O", 0.7059, 0.354, 0.6668], ["O", 0.0039, 0.3041, 0.9087], ["O", 0.2464, 0.9238, 0.9055], ["O", 0.3321, 0.1783, 0.6692], ["O", 0.4636, 0.9802, 0.6673], ["Zr", 0.324, 0.2335, 0.8134], ["Ga", 0.4951, 0.8408, 0.6839], ["Ga", 0.1208, 0.988, 0.8893], ["O", 0.0865, 0.7845, 0.8146], ["O", 0.1428, 0.8562, 0.6659], ["Ga", 0.1927, 0.5157, 0.686], ["O", 0.1905, 0.6351, 0.9139], ["O", 0.9404, 0.4468, 0.814], ["O", 0.2269, 0.5529, 0.7247], ["O", 0.8505, 0.7064, 0.9586], ["O", 0.9925, 0.8447, 0.9136], ["O", 0.0153, 0.4773, 0.6706], ["Ga", 0.7424, 0.8429, 0.7802], ["O", 0.991, 0.935, 0.8572], ["Zr", 0.025, 0.6194, 0.8402], ["O", 0.4767, 0.1682, 0.9118], ["Zr", 0.4019, 0.6904, 0.8069], ["Zr", 0.8479, 0.6058, 0.7524], ["O", 0.8407, 0.208, 0.9612], ["Zr", 0.6884, 0.5095, 0.6909], ["O", 0.8464, 0.2143, 0.7194], ["O", 0.4774, 0.6341, 0.8417], ["O", 0.662, 0.842, 0.9579], ["O", 0.51, 0.4831, 0.6673], ["O", 0.3392, 0.1303, 0.7262], ["O", 0.3474, 0.283, 0.7709], ["Zr", 0.0476, 0.7001, 0.9272], ["Ga", 0.3383, 0.4884, 0.943], ["O", 0.5599, 0.443, 0.8976], ["Zr", 0.1492, 0.0973, 0.7462], ["Ga", 0.1947, 0.8211, 0.7498], ["Zr", 0.8318, 0.3443, 0.9355], ["O", 0.4739, 0.846, 0.9046], ["O", 0.1745, 0.3344, 0.9574], ["Ga", 0.5628, 0.1314, 0.881], ["O", 0.2167, 0.3736, 0.6686], ["O", 0.2299, 0.0437, 0.8331], ["Ga", 0.1943, 0.418, 0.7509], ["O", 0.8469, 0.6663, 0.664], ["O", 0.7534, 0.2276, 0.7927], ["Zr", 0.7243, 0.0651, 0.8209], ["O", 0.7094, 0.9853, 0.864], ["O", 0.2833, 0.7473, 0.8354], ["O", 0.4749, 0.9739, 0.9597], ["O", 0.1211, 0.4963, 0.8552], ["Zr", 0.3324, 0.9457, 0.8139], ["O", 0.2159, 0.292, 0.7248], ["O", 0.5102, 0.3741, 0.836], ["Zr", 0.8222, 0.0247, 0.6971], ["Ga", 0.7466, 0.5645, 0.8863], ["Zr", 0.0237, 0.9292, 0.8117], ["Ga", 0.8035, 0.8847, 0.8644], ["Zr", 0.5224, 0.9294, 0.7549], ["O", 0.7948, 0.4438, 0.7191], ["Ga", 0.0635, 0.1763, 0.9301], ["O", 0.6157, 0.9081, 0.717], ["O", 0.5704, 0.1214, 0.7464], ["O", 0.949, 0.9665, 0.6692], ["Zr", 0.8333, 0.8494, 0.9336], ["O", 0.2, 0.9653, 0.7746], ["O", 0.7349, 0.731, 0.8901], ["Ga", 0.5102, 0.3264, 0.9349], ["O", 0.6663, 0.3437, 0.9576], ["O", 0.1098, 0.9078, 0.7184], ["O", 0.8705, 0.7845, 0.7774], ["O", 0.7343, 0.2018, 0.901], ["Ga", 0.3514, 0.3377, 0.6922], ["O", 0.9899, 0.5202, 0.9581], ["O", 0.0268, 0.31, 0.7722], ["Ga", 0.3466, 0.018, 0.9398], ["O", 0.0374, 0.6536, 0.7527], ["O", 0.8378, 0.1755, 0.6668], ["Zr", 0.3061, 0.9956, 0.6926]]}, "structure_after_r2scan": {"lattice_angstrom": [[9.567, 5.524, 0.0], [-9.567, 5.524, 0.0], [0.0, 0.0, 44.788]], "sites_fractional": [["Ga", 0.0004, 0.4978, 0.6283], ["Ga", 0.1628, 0.8346, 0.6258], ["Ga", 0.9938, 0.9959, 0.6282], ["Ga", 0.1711, 0.3361, 0.628], ["Ga", 0.3358, 0.669, 0.6257], ["Ga", 0.3333, 0.17, 0.6275], ["Ga", 0.5009, 0.5005, 0.6268], ["Ga", 0.6679, 0.8364, 0.6258], ["Ga", 0.4973, 0.0002, 0.6261], ["Ga", 0.6696, 0.3328, 0.6259], ["Ga", 0.8358, 0.6673, 0.6237], ["Ga", 0.8344, 0.1667, 0.6258], ["N", 0.1655, 0.6667, 0.6134], ["N", 0.3317, 0.0026, 0.6124], ["N", 0.1634, 0.1654, 0.6141], ["N", 0.3359, 0.5022, 0.6121], ["N", 0.4994, 0.835, 0.6116], ["N", 0.5017, 0.3332, 0.6124], ["N", 0.6664, 0.6678, 0.6122], ["N", 0.8342, 0.0014, 0.6115], ["N", 0.6657, 0.1648, 0.6122], ["N", 0.8372, 0.4989, 0.6116], ["N", 0.9993, 0.8363, 0.6109], ["N", 0.004, 0.3346, 0.6127], ["Ga", 0.1659, 0.6662, 0.5691], ["Ga", 0.3333, 0.0009, 0.5688], ["Ga", 0.1657, 0.1663, 0.5695], ["Ga", 0.3337, 0.5001, 0.5686], ["Ga", 0.5, 0.8337, 0.5683], ["Ga", 0.5002, 0.3331, 0.5688], ["Ga", 0.666, 0.6667, 0.5686], ["Ga", 0.834, 0.0003, 0.5685], ["Ga", 0.6664, 0.1663, 0.5686], ["Ga", 0.8344, 0.4996, 0.5683], ["Ga", 0.0001, 0.8346, 0.568], ["Ga", 0.0011, 0.3339, 0.569], ["N", 0.0, 0.5, 0.5542], ["N", 0.1667, 0.8333, 0.5542], ["N", 0.0, 0.0, 0.5542], ["N", 0.1667, 0.3333, 0.5542], ["N", 0.3333, 0.6667, 0.5542], ["N", 0.3333, 0.1667, 0.5542], ["N", 0.5, 0.5, 0.5542], ["N", 0.6667, 0.8333, 0.5542], ["N", 0.5, 0.0, 0.5542], ["N", 0.6667, 0.3333, 0.5542], ["N", 0.8333, 0.6667, 0.5542], ["N", 0.8333, 0.1667, 0.5542], ["Ga", 0.0, 0.5, 0.5105], ["Ga", 0.1667, 0.8333, 0.5105], ["Ga", 0.0, 0.0, 0.5105], ["Ga", 0.1667, 0.3333, 0.5105], ["Ga", 0.3333, 0.6667, 0.5105], ["Ga", 0.3333, 0.1667, 0.5105], ["Ga", 0.5, 0.5, 0.5105], ["Ga", 0.6667, 0.8333, 0.5105], ["Ga", 0.5, 0.0, 0.5105], ["Ga", 0.6667, 0.3333, 0.5105], ["Ga", 0.8333, 0.6667, 0.5105], ["Ga", 0.8333, 0.1667, 0.5105], ["N", 0.1667, 0.6667, 0.4962], ["N", 0.3333, 1.0, 0.4962], ["N", 0.1667, 0.1667, 0.4962], ["N", 0.3333, 0.5, 0.4962], ["N", 0.5, 0.8333, 0.4962], ["N", 0.5, 0.3333, 0.4962], ["N", 0.6667, 0.6667, 0.4962], ["N", 0.8333, 1.0, 0.4962], ["N", 0.6667, 0.1667, 0.4962], ["N", 0.8333, 0.5, 0.4962], ["N", 0.0, 0.8333, 0.4962], ["N", 1.0, 0.3333, 0.4962], ["Ga", 0.1667, 0.6667, 0.4525], ["Ga", 0.3333, 1.0, 0.4525], ["Ga", 0.1667, 0.1667, 0.4525], ["Ga", 0.3333, 0.5, 0.4525], ["Ga", 0.5, 0.8333, 0.4525], ["Ga", 0.5, 0.3333, 0.4525], ["Ga", 0.6667, 0.6667, 0.4525], ["Ga", 0.8333, 1.0, 0.4525], ["Ga", 0.6667, 0.1667, 0.4525], ["Ga", 0.8333, 0.5, 0.4525], ["Ga", 0.0, 0.8333, 0.4525], ["Ga", 1.0, 0.3333, 0.4525], ["N", 0.0, 0.5, 0.4382], ["N", 0.1667, 0.8333, 0.4382], ["N", 0.0, 0.0, 0.4382], ["N", 0.1667, 0.3333, 0.4382], ["N", 0.3333, 0.6667, 0.4382], ["N", 0.3333, 0.1667, 0.4382], ["N", 0.5, 0.5, 0.4382], ["N", 0.6667, 0.8333, 0.4382], ["N", 0.5, 0.0, 0.4382], ["N", 0.6667, 0.3333, 0.4382], ["N", 0.8333, 0.6667, 0.4382], ["N", 0.8333, 0.1667, 0.4382], ["Ga", 0.0, 0.5, 0.3945], ["Ga", 0.1667, 0.8333, 0.3945], ["Ga", 0.0, 0.0, 0.3945], ["Ga", 0.1667, 0.3333, 0.3945], ["Ga", 0.3333, 0.6667, 0.3945], ["Ga", 0.3333, 0.1667, 0.3945], ["Ga", 0.5, 0.5, 0.3945], ["Ga", 0.6667, 0.8333, 0.3945], ["Ga", 0.5, 0.0, 0.3945], ["Ga", 0.6667, 0.3333, 0.3945], ["Ga", 0.8333, 0.6667, 0.3945], ["Ga", 0.8333, 0.1667, 0.3945], ["N", 0.1667, 0.6667, 0.3802], ["N", 0.3333, 1.0, 0.3802], ["N", 0.1667, 0.1667, 0.3802], ["N", 0.3333, 0.5, 0.3802], ["N", 0.5, 0.8333, 0.3802], ["N", 0.5, 0.3333, 0.3802], ["N", 0.6667, 0.6667, 0.3802], ["N", 0.8333, 1.0, 0.3802], ["N", 0.6667, 0.1667, 0.3802], ["N", 0.8333, 0.5, 0.3802], ["N", 0.0, 0.8333, 0.3802], ["N", 1.0, 0.3333, 0.3802], ["H", 0.3333, 1.0, 0.3574], ["H", 0.1667, 0.1667, 0.3574], ["H", 0.3333, 0.5, 0.3574], ["H", 0.5, 0.8333, 0.3574], ["H", 0.6667, 0.6667, 0.3574], ["H", 0.6667, 0.1667, 0.3574], ["H", 0.8333, 0.5, 0.3574], ["H", 0.0, 0.8333, 0.3574], ["H", 1.0, 0.3333, 0.3574], ["Ga", 0.0005, 0.501, 0.9991], ["Ga", 0.1677, 0.8341, 0.0001], ["Ga", 0.0001, 0.0013, 0.9996], ["Ga", 0.1635, 0.329, 0.9995], ["Ga", 0.3343, 0.6626, 0.0011], ["Ga", 0.335, 0.1668, 0.0005], ["Ga", 0.5002, 0.495, 0.9992], ["Ga", 0.6661, 0.8331, 0.0002], ["Ga", 0.4973, 0.9985, 0.0009], ["Ga", 0.6659, 0.3327, 0.9998], ["Ga", 0.8346, 0.6679, 0.9991], ["Ga", 0.8329, 0.1672, 0.0006], ["N", 0.1684, 0.6659, 0.0138], ["N", 0.3328, 1.0, 0.015], ["N", 0.1672, 0.1657, 0.014], ["N", 0.3328, 0.4945, 0.014], ["N", 0.4997, 0.8321, 0.0145], ["N", 0.5014, 0.3328, 0.0147], ["N", 0.6645, 0.6645, 0.0133], ["N", 0.8321, 0.9995, 0.0144], ["N", 0.6639, 0.1655, 0.0143], ["N", 0.833, 0.5005, 0.0138], ["N", 0.0007, 0.8349, 0.0142], ["N", 0.0021, 0.3355, 0.0143], ["Ga", 0.1666, 0.6665, 0.0576], ["Ga", 0.3332, 0.0, 0.0581], ["Ga", 0.1667, 0.1666, 0.0577], ["Ga", 0.3333, 0.4987, 0.0577], ["Ga", 0.5003, 0.8335, 0.0581], ["Ga", 0.5005, 0.3335, 0.058], ["Ga", 0.6664, 0.6661, 0.0574], ["Ga", 0.8333, 0.0001, 0.0579], ["Ga", 0.6662, 0.1668, 0.0578], ["Ga", 0.8333, 0.5003, 0.0574], ["Ga", 0.0001, 0.8338, 0.0576], ["Ga", 0.0008, 0.3343, 0.0577], ["N", 0.0, 0.5, 0.0723], ["N", 0.1667, 0.8333, 0.0723], ["N", 0.0, 0.0, 0.0723], ["N", 0.1667, 0.3333, 0.0723], ["N", 0.3333, 0.6667, 0.0723], ["N", 0.3333, 0.1667, 0.0723], ["N", 0.5, 0.5, 0.0723], ["N", 0.6667, 0.8333, 0.0723], ["N", 0.5, 0.0, 0.0723], ["N", 0.6667, 0.3333, 0.0723], ["N", 0.8333, 0.6667, 0.0723], ["N", 0.8333, 0.1667, 0.0723], ["Ga", 0.0, 0.5, 0.116], ["Ga", 0.1667, 0.8333, 0.116], ["Ga", 0.0, 0.0, 0.116], ["Ga", 0.1667, 0.3333, 0.116], ["Ga", 0.3333, 0.6667, 0.116], ["Ga", 0.3333, 0.1667, 0.116], ["Ga", 0.5, 0.5, 0.116], ["Ga", 0.6667, 0.8333, 0.116], ["Ga", 0.5, 0.0, 0.116], ["Ga", 0.6667, 0.3333, 0.116], ["Ga", 0.8333, 0.6667, 0.116], ["Ga", 0.8333, 0.1667, 0.116], ["N", 0.1667, 0.6667, 0.1303], ["N", 0.3333, 1.0, 0.1303], ["N", 0.1667, 0.1667, 0.1303], ["N", 0.3333, 0.5, 0.1303], ["N", 0.5, 0.8333, 0.1303], ["N", 0.5, 0.3333, 0.1303], ["N", 0.6667, 0.6667, 0.1303], ["N", 0.8333, 1.0, 0.1303], ["N", 0.6667, 0.1667, 0.1303], ["N", 0.8333, 0.5, 0.1303], ["N", 0.0, 0.8333, 0.1303], ["N", 1.0, 0.3333, 0.1303], ["Ga", 0.1667, 0.6667, 0.174], ["Ga", 0.3333, 1.0, 0.174], ["Ga", 0.1667, 0.1667, 0.174], ["Ga", 0.3333, 0.5, 0.174], ["Ga", 0.5, 0.8333, 0.174], ["Ga", 0.5, 0.3333, 0.174], ["Ga", 0.6667, 0.6667, 0.174], ["Ga", 0.8333, 1.0, 0.174], ["Ga", 0.6667, 0.1667, 0.174], ["Ga", 0.8333, 0.5, 0.174], ["Ga", 0.0, 0.8333, 0.174], ["Ga", 1.0, 0.3333, 0.174], ["N", 0.0, 0.5, 0.1883], ["N", 0.1667, 0.8333, 0.1883], ["N", 0.0, 0.0, 0.1883], ["N", 0.1667, 0.3333, 0.1883], ["N", 0.3333, 0.6667, 0.1883], ["N", 0.3333, 0.1667, 0.1883], ["N", 0.5, 0.5, 0.1883], ["N", 0.6667, 0.8333, 0.1883], ["N", 0.5, 0.0, 0.1883], ["N", 0.6667, 0.3333, 0.1883], ["N", 0.8333, 0.6667, 0.1883], ["N", 0.8333, 0.1667, 0.1883], ["Ga", 0.0, 0.5, 0.232], ["Ga", 0.1667, 0.8333, 0.232], ["Ga", 0.0, 0.0, 0.232], ["Ga", 0.1667, 0.3333, 0.232], ["Ga", 0.3333, 0.6667, 0.232], ["Ga", 0.3333, 0.1667, 0.232], ["Ga", 0.5, 0.5, 0.232], ["Ga", 0.6667, 0.8333, 0.232], ["Ga", 0.5, 0.0, 0.232], ["Ga", 0.6667, 0.3333, 0.232], ["Ga", 0.8333, 0.6667, 0.232], ["Ga", 0.8333, 0.1667, 0.232], ["N", 0.1667, 0.6667, 0.2462], ["N", 0.3333, 1.0, 0.2462], ["N", 0.1667, 0.1667, 0.2462], ["N", 0.3333, 0.5, 0.2462], ["N", 0.5, 0.8333, 0.2462], ["N", 0.5, 0.3333, 0.2462], ["N", 0.6667, 0.6667, 0.2462], ["N", 0.8333, 1.0, 0.2462], ["N", 0.6667, 0.1667, 0.2462], ["N", 0.8333, 0.5, 0.2462], ["N", 0.0, 0.8333, 0.2462], ["N", 1.0, 0.3333, 0.2462], ["H", 0.3333, 1.0, 0.269], ["H", 0.1667, 0.1667, 0.269], ["H", 0.3333, 0.5, 0.269], ["H", 0.5, 0.8333, 0.269], ["H", 0.6667, 0.6667, 0.269], ["H", 0.6667, 0.1667, 0.269], ["H", 0.8333, 0.5, 0.269], ["H", 0.0, 0.8333, 0.269], ["H", 1.0, 0.3333, 0.269], ["O", 0.6658, 0.1958, 0.8459], ["Ga", 0.8418, 0.3323, 0.6905], ["O", 0.5464, 0.7393, 0.7744], ["Ga", 0.1452, 0.4658, 0.8946], ["O", 0.0945, 0.1114, 0.7923], ["O", 0.8071, 0.6877, 0.7174], ["O", 0.3162, 0.4732, 0.9017], ["O", 0.0772, 0.7105, 0.8784], ["O", 0.3215, 0.8062, 0.7771], ["O", 0.8897, 0.0239, 0.9065], ["O", 0.3409, 0.6759, 0.668], ["O", 0.8012, 0.5305, 0.8484], ["O", 0.6839, 0.43, 0.777], ["O", 0.183, 0.1536, 0.9045], ["Zr", 0.3048, 0.7989, 0.8811], ["O", 0.1799, 0.8427, 0.9594], ["O", 0.4658, 0.1598, 0.8001], ["Zr", 0.6981, 0.3517, 0.8187], ["O", 0.5161, 0.3906, 0.7188], ["Ga", 0.8539, 0.1447, 0.8837], ["O", 0.983, 0.0188, 0.9588], ["O", 0.2545, 0.4996, 0.7901], ["O", 0.521, 0.9258, 0.8079], ["O", 0.3586, 0.1675, 0.9597], ["O", 0.8546, 0.5204, 0.9108], ["Zr", 0.4259, 0.456, 0.8642], ["Ga", 0.8378, 0.2003, 0.7599], ["O", 0.927, 0.1932, 0.8431], ["O", 0.2485, 0.3354, 0.8397], ["Zr", 0.5069, 0.2583, 0.754], ["O", 0.6587, 0.862, 0.666], ["O", 0.3466, 0.8704, 0.7219], ["Ga", 0.9681, 0.8189, 0.6887], ["O", 0.3703, 0.6515, 0.9603], ["O", 0.7447, 0.0071, 0.7722], ["O", 0.9493, 0.0268, 0.7288], ["Zr", 0.0682, 0.3525, 0.819], ["O", 0.4802, 0.4596, 0.9571], ["O", 0.4172, 0.986, 0.8586], ["Ga", 0.4971, 0.8266, 0.9432], ["O", 0.796, 0.8958, 0.8194], ["O", 0.7033, 0.3494, 0.6668], ["O", 0.0018, 0.2991, 0.9087], ["O", 0.2439, 0.9178, 0.9056], ["O", 0.3313, 0.1754, 0.6695], ["O", 0.463, 0.9776, 0.6675], ["Zr", 0.3203, 0.2258, 0.8137], ["Ga", 0.4938, 0.8379, 0.6841], ["Ga", 0.1169, 0.9804, 0.8888], ["O", 0.0803, 0.7766, 0.8148], ["O", 0.1425, 0.8545, 0.6662], ["Ga", 0.1903, 0.5126, 0.6861], ["O", 0.1883, 0.629, 0.914], ["O", 0.9357, 0.4396, 0.8144], ["O", 0.2187, 0.5463, 0.7249], ["O", 0.8468, 0.7024, 0.9589], ["O", 0.9905, 0.8381, 0.9136], ["O", 0.0136, 0.4745, 0.6706], ["Ga", 0.7365, 0.8337, 0.7798], ["O", 0.9845, 0.9255, 0.8571], ["Zr", 0.0222, 0.6122, 0.8403], ["O", 0.4759, 0.1623, 0.9121], ["Zr", 0.3979, 0.6843, 0.8073], ["Zr", 0.8459, 0.5988, 0.7529], ["O", 0.8388, 0.2036, 0.9614], ["Zr", 0.6872, 0.5053, 0.6911], ["O", 0.843, 0.2087, 0.7195], ["O", 0.4746, 0.6269, 0.8415], ["O", 0.6609, 0.8385, 0.9579], ["O", 0.5095, 0.4817, 0.6677], ["O", 0.3368, 0.1238, 0.7269], ["O", 0.347, 0.2796, 0.7714], ["Zr", 0.0457, 0.6939, 0.9272], ["Ga", 0.3364, 0.4835, 0.9428], ["O", 0.5564, 0.4361, 0.8979], ["Zr", 0.147, 0.0935, 0.7465], ["Ga", 0.1919, 0.8167, 0.7499], ["Zr", 0.8295, 0.3381, 0.9354], ["O", 0.4704, 0.8355, 0.9044], ["O", 0.1733, 0.3291, 0.9573], ["Ga", 0.5607, 0.126, 0.881], ["O", 0.2149, 0.3703, 0.6689], ["O", 0.2247, 0.0358, 0.8335], ["Ga", 0.1892, 0.4125, 0.7512], ["O", 0.8456, 0.663, 0.6643], ["O", 0.7511, 0.2193, 0.7935], ["Zr", 0.7196, 0.0555, 0.8211], ["O", 0.7071, 0.9768, 0.8642], ["O", 0.2786, 0.7402, 0.8358], ["O", 0.4716, 0.9675, 0.9596], ["O", 0.1169, 0.4879, 0.8552], ["Zr", 0.3283, 0.9395, 0.8142], ["O", 0.2159, 0.2884, 0.7252], ["O", 0.5068, 0.3656, 0.8364], ["Zr", 0.8211, 0.0214, 0.6972], ["Ga", 0.743, 0.5569, 0.8865], ["Zr", 0.0192, 0.9214, 0.8116], ["Ga", 0.7959, 0.8719, 0.8634], ["Zr", 0.5187, 0.9223, 0.755], ["O", 0.7936, 0.4389, 0.7192], ["Ga", 0.0612, 0.1702, 0.93], ["O", 0.6131, 0.9038, 0.7171], ["O", 0.5694, 0.1158, 0.7474], ["O", 0.9476, 0.9629, 0.6694], ["Zr", 0.8317, 0.8446, 0.9335], ["O", 0.1952, 0.9592, 0.775], ["O", 0.732, 0.7238, 0.8904], ["Ga", 0.5081, 0.3206, 0.935], ["O", 0.6647, 0.3388, 0.9577], ["O", 0.1086, 0.905, 0.7187], ["O", 0.8651, 0.7761, 0.7775], ["O", 0.7318, 0.1942, 0.9011], ["Ga", 0.3509, 0.3349, 0.6924], ["O", 0.9872, 0.5145, 0.9581], ["O", 0.0215, 0.3018, 0.7722], ["Ga", 0.3443, 0.0129, 0.9397], ["O", 0.0355, 0.6488, 0.7532], ["O", 0.8375, 0.173, 0.6668], ["Zr", 0.3056, 0.9931, 0.6927]]}, "definitions": "The barrier for holes is the channel's valence edge less the insulator's, and that for electrons is the insulator's conduction edge less the channel's. By our own rule, the glass's valence edge passes over one filled level for every 20 anions, which in oxides usually puts it 0.2 to 0.7 eV under the highest, and with nitrogen can put it further. Its conduction edge passes over up to as many empty levels that are spread over fewer than ten atoms.", "run_times": ["r²SCAN and HSE06 on the channel's crystal (4 atoms): 11 s on 16 vCPUs (Intel Xeon).", "melt, quench and vibrations of the glass with PET-MAD, 6 runs (110 atoms): 1,661 to 1,994 s each on 4 vCPUs (AMD EPYC).", "r²SCAN relaxation of the glass in the DFT code, 6 runs (110 atoms): 145 to 671 s each on 16 vCPUs (AMD EPYC, Intel Xeon).", "levels of the glass in the DFT code, once with HSE06 and twice with dielectric-dependent PBE0, 6 runs (110 atoms): 253 to 833 s each on 16 vCPUs (AMD EPYC, Intel Xeon).", "melt and quench of the insulator on the channel with PET-MAD, 10 runs (287 atoms): 957 to 2,162 s each on 16 vCPUs (AMD EPYC).", "r²SCAN relaxation of the stack in the DFT code, 10 runs (377 atoms): 324 to 609 s each on 16 vCPUs (AMD EPYC, Intel Xeon)."]}